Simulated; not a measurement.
{"formula": "MnFe(PO4)2", "space_group": "Pmn2_1", "property": "electronic permittivity and Born charges", "method": {"name": "HSE06 perturbation theory, with the ions held, on the structure from r²SCAN+U (U = 1.7 eV on Mn and 2.5 eV on Fe), in its magnetic order", "program": "dft", "known_error": "In our tests of HSE06 on 15 magnetic insulators, beside four in which it gave no value or didn't finish, the electronic permittivity was typically 6% from the measured one, and no crystal's mean error was much over 10%, except in two compounds of Eu, whose values were 20 and 51% too high."}, "notes": ["The indices and the reflectance, at normal incidence, hold well below the gap and above the vibrations, and the polarisability is by Clausius and Mossotti's relation. A single permittivity is a mean over directions, and the single index and the reflectance follow from the mean electronic permittivity. The principal indices are listed lowest first, and the birefringence is their spread.", "Tensors have x along a and y in the plane of a and b, and a Born tensor is that of the atom at its site's listed position, with a row for each direction of the field. An element's sites are numbered in the structure's order.", "The structure's stability wasn't tested in HSE06.", "The remaining notes are on the crystal's structure and ground state.", "In our tests on oxides, the gap in r²SCAN with a U missed measured ones by 0.5 eV on average, and was about as often too wide as too narrow.", "r²SCAN+U can choose the wrong magnetic order, or give one to a crystal that really has none."], "values": {"electronic_permittivity": 3.55, "refractive_index": 1.89, "principal_refractive_indices": [1.828, 1.889, 1.938], "birefringence": 0.11, "reflectance_below_the_gap": 0.094, "electronic_polarisability_Å3_per_formula_unit": 15.2, "electronic_permittivity_tensor": [[3.57, 0, 0], [0, 3.76, 0], [0, 0, 3.34]], "born_charges_e": [{"site": "Mn", "mean": 3.6, "tensor": [[3.95, 0, 0], [0, 3.69, -0.62], [0, -0.35, 3.15]]}, {"site": "Fe", "mean": 3.79, "tensor": [[3.84, 0, 0], [0, 3.97, 0.55], [0, 0.12, 3.57]]}, {"site": "P1", "mean": 4.01, "tensor": [[3.43, 0, 0], [0, 4.83, 0.65], [0, -0.64, 3.77]]}, {"site": "P2", "mean": 4.26, "tensor": [[4.21, 0, 0], [0, 4.78, -0.99], [0, 0.41, 3.79]]}, {"site": "O1", "mean": -1.95, "tensor": [[-0.96, 0, 0], [0, -3.66, 0.29], [0, 0.6, -1.22]]}, {"site": "O2", "mean": -1.89, "tensor": [[-1.05, 0, 0], [0, -1.86, -1.14], [0, -0.91, -2.75]]}, {"site": "O3", "mean": -2.1, "tensor": [[-1.22, 0, 0], [0, -3.94, -0.22], [0, -0.21, -1.13]]}, {"site": "O4", "mean": -1.82, "tensor": [[-1.0, 0, 0], [0, -1.93, 1.49], [0, 0.81, -2.53]]}, {"site": "O5", "mean": -1.94, "tensor": [[-2.53, -0.46, -0.28], [-0.3, -1.54, 0.42], [-0.14, 0.57, -1.76]]}, {"site": "O6", "mean": -2.01, "tensor": [[-3.06, -0.68, -0.01], [-0.37, -1.4, -0.23], [-0.01, -0.42, -1.57]]}]}, "structure": {"cell": {"a": 5.898, "b": 9.765, "c": 4.81}, "sites": [["Mn", "2a", 0, 0.0354, 0], ["Fe", "2a", 0, 0.5249, 0.377], ["P", "2a", 0, 0.3446, 0.8255], ["P", "2a", 0, 0.8487, 0.5205], ["O", "2a", 0, 0.1914, 0.7655], ["O", "2a", 0, 0.3688, 0.136], ["O", "2a", 0, 0.6951, 0.5708], ["O", "2a", 0, 0.8735, 0.2061], ["O", "4b", 0.2021, 0.4189, 0.6777], ["O", "4b", 0.2035, 0.9185, 0.6665]], "relaxed_in": "r²SCAN+U (U = 1.7 eV on Mn and 2.5 eV on Fe)", "starting_structure": "a calculated one from the Alexandria database"}, "ground_state": {"method": "r²SCAN+U", "program": "dft", "energy_above_hull_meV_per_atom": 11, "magnetic_order": "antiferromagnetic"}, "run_times": {"this_property": ["HSE06 single point (24 atoms, 18 k-points, spin-polarised): 3.1 min on 16 vCPUs (AMD EPYC).", "HSE06 DFPT permittivity and Born charges with their ground state (24 atoms, 18 k-points, further k-points of its own for the field's response, spin-polarised): 7.9 min on 32 vCPUs (AMD EPYC).", "Together these used 5.1 vCPU-hours."]}}